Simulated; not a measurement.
{"formula": "MgAu2Al", "space_group": "P4/mmm", "property": "orbital make-up of the electronic states", "method": {"name": "r²SCAN, with Löwdin's projections of the states", "program": "our DFT code", "known_error": "In our tests on 61 crystals, our DFT code and VASP agreed within 0.05 eV on a centre and 1 point on a share nine times in ten, but another choice of orbitals often changes a share by 10 to 60% of itself, and typically moves a centre by 0.1 eV, or by 0.3 for an early metal's d and 0.7 for a metal's p."}, "notes": ["Our DFT code projects the states on free atoms' orbitals, made orthogonal by Löwdin's method, and our own script averages over energy, so counts and shares are approximate.", "A shell's centre is the mean energy of the middle 80% of its filled states, over all its element's atoms, and its marks are the means around their 10% and 90% points. Its count includes its share of the bonds, so a formally empty shell has one too.", "Energies are from the Fermi level, and states are counted down to −12 eV, or −17 for Al 3p. A shell may have gaps between its marks, so its centre is a mean and needn't be a level. Weight in a distant band can pull a mark far out, and the centre too.", "Densities of states are of both spins, and are converged to about 5%, except beside narrow peaks and in dips. Those at the Fermi level are averaged over about 0.1 eV, so beside a steep edge they take in its tail.", "These states are calculated without spin–orbit coupling, which would split Au 5d."], "caution": "Some of these results are doubtful; see the notes after them.", "structure": {"cell": {"a": 3.185, "c": 6.625}, "sites": [["Mg", "1a", 0, 0, 0], ["Au", "2h", 0.5, 0.5, 0.27], ["Al", "1b", 0, 0, 0.5]], "relaxed_in": "r²SCAN", "starting_structure": "a calculated one from the Alexandria database"}, "values": {"filled_shells": {"Au 5d": {"electrons_per_atom": 9.7, "centre_eV": -5.64, "lower_mark_eV": -7.0, "upper_mark_eV": -4.1}, "Al 3p": {"electrons_per_atom": 2.6, "centre_eV": -4.87, "lower_mark_eV": -8.8, "upper_mark_eV": -0.9}}, "states_at_the_fermi_level_per_eV_per_atom": 0.24, "mean_states_per_eV_per_atom_in_ranges_from_the_fermi_level": {"−1.5 to 0 eV": 0.26, "−0.3 to 0 eV": 0.24, "0 to 0.3 eV": 0.25, "0 to 1.5 eV": 0.28}, "shares_at_the_fermi_level_percent": {"Al 3p": 25, "Au 5d": 12, "the rest": 63}, "states_at_the_fermi_level_per_eV_per_atom_of_its_element": {"Au 5d": 0.056, "Al 3p": 0.24}}, "ground_state": {"method": "r²SCAN", "program": "our DFT code", "energy_above_hull_meV_per_atom": 62, "magnetic_order": "none"}, "notes_on_the_results": {"notes": ["Within 1.5 eV of the Fermi level the density of states, per eV and atom and averaged over about 0.1 eV, is highest (0.34) at the upper end of that range. Within 1.5 eV of the Fermi level it is lowest (0.24) at −0.05 eV.", "The rest of the states lies in shells that aren't named, such as most elements' outer s, or in no orbital, as between the atoms. At the Fermi level it is so large that the named shells are a poor description. Most metals' empty p shells aren't projected on, so their neighbours' counts and shares take in part of that weight.", "The remaining notes are on the crystal's structure and ground state.", "The crystal's relaxation began in space group Pmmm with 4 atoms in the primitive cell, and ended within 0.03 Å of the higher symmetry of space group P4/mmm.", "The crystal lies 62 meV per atom above another structure of this formula, one built by analogy with a form of MgAu₂Ga, in space group P6_3/mmc."]}, "run_times": {"this_property": ["Our DFT code, r²SCAN single point with density of states (4 atoms, 726 k-points, 4,410-point k-mesh for the density of states): 25 s on 4 vCPUs (Intel Xeon)."]}}